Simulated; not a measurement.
{"material": "amorphous As₁₇Te₈₃", "nominal_atomic_percent": {"As": 17.0, "Te": 83.0}, "how_its_cells_were_made": "A learned potential (a NEP) cooled 6 melts of about 100 atoms (starting temperature 1200 K) at 0.7 to 2.1 K/ps, under 0.3 GPa, and another, PET-MAD, annealed them. VASP, in r²SCAN+rVV10 without spin, then relaxed each glass's atoms and volume at 0 K. The melts were cooled under a load, which was chosen to bring six trial glasses near their measured densities. So fast a quench leaves more disorder than a real glass has, and the composition may really crystallise or unmix.", "cell": "Number 6 of 6. One cell's values scatter about the glass's.", "atoms_in_the_cell": {"As": 16, "Te": 81}, "structure": {"method": "A learned potential's quench, last relaxed in r²SCAN+rVV10 by our DFT code.", "cubic_cell_side_angstrom": 15.125, "positions_angstrom": {"As": [[5.6, 5.82, 6.16], [11.45, 7.82, 6.78], [3.1, 9.87, 0.46], [10.38, 11.81, 8.77], [11.74, 11.05, 1.37], [2.38, 5.04, 11.15], [9.08, 4.59, 4.8], [9.82, 1.95, 13.88], [7.39, 0.05, 7.18], [1.1, 12.92, 1.8], [5.22, 6.97, 8.32], [10.39, 1.9, 2.0], [2.71, 4.1, 14.5], [5.12, 14.84, 10.9], [5.74, 9.3, 11.41], [11.48, 14.37, 11.25]], "Te": [[10.98, 13.1, 15.02], [1.36, 6.38, 2.48], [9.16, 3.92, 12.18], [0.35, 3.49, 11.79], [10.24, 7.1, 13.62], [6.44, 12.75, 7.46], [7.23, 8.59, 7.74], [10.85, 5.54, 8.01], [8.18, 10.05, 11.95], [4.25, 0.9, 5.72], [0.15, 11.85, 14.75], [1.53, 10.91, 10.69], [8.96, 7.3, 4.77], [8.51, 14.15, 1.83], [4.03, 5.97, 3.04], [4.34, 11.27, 12.57], [3.71, 1.74, 11.86], [12.19, 9.01, 13.72], [7.36, 4.0, 6.75], [12.87, 1.05, 1.82], [3.45, 10.19, 8.05], [6.0, 3.14, 13.09], [9.97, 14.77, 7.82], [1.22, 0.67, 10.45], [8.97, 6.86, 9.7], [0.08, 10.64, 2.99], [1.59, 13.78, 13.29], [1.97, 6.55, 13.77], [5.58, 8.94, 0.53], [12.22, 12.28, 12.6], [1.02, 1.98, 7.96], [2.44, 9.15, 2.96], [0.23, 8.58, 11.34], [2.64, 13.69, 5.51], [3.19, 4.78, 6.06], [0.25, 11.5, 6.0], [9.82, 1.98, 9.51], [10.97, 4.53, 2.0], [4.94, 4.67, 0.6], [12.28, 2.57, 5.85], [3.07, 2.25, 3.48], [0.22, 14.76, 4.84], [15.01, 12.67, 8.69], [13.75, 3.05, 3.52], [13.95, 15.01, 7.28], [13.37, 6.95, 5.18], [11.95, 10.93, 5.61], [10.05, 1.26, 4.52], [1.32, 6.77, 9.53], [7.14, 3.99, 3.14], [8.35, 12.35, 10.37], [7.15, 11.95, 0.84], [1.45, 0.56, 0.18], [12.5, 2.64, 10.0], [14.42, 5.73, 13.93], [14.26, 4.8, 6.68], [1.16, 3.62, 1.43], [12.78, 1.21, 12.39], [10.86, 9.39, 10.0], [3.05, 13.81, 9.53], [5.19, 9.57, 5.9], [6.44, 5.49, 10.08], [1.24, 9.05, 6.88], [6.44, 15.11, 3.76], [10.96, 7.7, 2.87], [11.7, 5.12, 12.18], [8.48, 5.18, 0.95], [5.88, 12.43, 4.69], [9.42, 9.81, 1.71], [6.4, 1.34, 9.24], [13.15, 8.83, 8.59], [5.66, 7.45, 13.33], [9.2, 14.93, 12.57], [12.11, 12.66, 3.46], [9.27, 11.42, 6.38], [6.22, 13.04, 13.46], [3.99, 0.32, 1.64], [3.26, 3.72, 8.73], [3.63, 12.27, 1.57], [7.29, 1.35, 14.79], [13.83, 7.92, 0.54]]}}, "density": {"method": "The volume that VASP's r²SCAN+rVV10 gave after the learned potential's quench.", "known_error": "It was about 4% under the measured density in 32 chalcogenide glasses and films.", "g_per_cm3": 5.54}, "thermal_conductivity": {"method": "Calculated by the harmonic theory of Allen and Feldman, in r²SCAN+rVV10 without spin, by our plane-wave PAW DFT code. That relaxed the cell's atoms again at its volume, to 0.003 eV/Å, and found its force constants by perturbation theory, at 300 eV and Γ. They were interpolated to 4×4×4 wavevectors. The long-ranged forces of the Born charges are left out in this cell, where the filled and empty levels at that k-point, which may be a defect's, lie within 0.5 eV, and the levels there are smeared by 0.05 eV. A mode's diffusivity sums its couplings to the others by the heat flux, and we gave that sum's delta function a Gaussian's standard deviation of 0.27 meV, which is four spacings of the lower half of the modes. The modes have Bose–Einstein statistics, and the structure is frozen at every temperature. Anharmonicity, the long free paths of sound waves, any electrons' heat and a film's interfaces are left out.", "known_error": "It usually reads low, and it failed its check on changes. For about 35 chalcogenide glasses and films at room temperature, it gave a median of about 0.75 of the measured value, and 0.6 to 1.15 for eight in ten. Most bulk selenides read about 0.7, as did Ge₂Sb₂Te₅, the best-measured film, while one laboratory's films and two Te-rich glasses mostly read high. It followed the changes among bulk Ge–Ga–Se glasses, but among like tellurides it did worse than assuming none. Other temperatures are unchecked, and many such glasses soften or crystallise below 600 K.", "at_300_k_w_per_m_k": 0.121, "along_x_y_and_z_at_300_k_w_per_m_k": [0.114, 0.131, 0.117], "by_temperature_w_per_m_k": {"100 K": 0.115, "150 K": 0.119, "200 K": 0.12, "250 K": 0.12, "300 K": 0.121, "400 K": 0.121, "500 K": 0.121, "600 K": 0.121}}, "notes_on_the_results": {"remarks": ["2 of the 6 melts showed Bragg peaks at first, and ended amorphous only when cooled again, faster."]}, "run_times": ["r²SCAN+rVV10 relaxation, perturbation theory and Allen–Feldman sums in our DFT code (97 atoms): 3,033 s on 16 vCPUs (AMD EPYC)."]}